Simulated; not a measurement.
{"film": "amorphous In–Ga–Zn oxide (In:Ga:Zn = 3:2:1)", "defect": "an oxygen vacancy", "method": "Plane-wave PAW DFT in VASP 6.6.1, with the potentials In_d, Ga_d_GW, Zn, O and H, at 450 eV, in a periodic amorphous cell of about 72 metal atoms, made self-consistent at the one k-point (¼, ¼, ¼). Each run begins with a rough one in PBEsol, which in a charged cell gives a BRMIX warning, as it starts from neutral atoms. Every run is a single point at a structure that r²SCAN relaxed in our DFT code, in a cell that a learned potential had quenched. A defect's structure is a minimum from a search about one site. It needn't be the lowest there, nor its charge the stable one. The cell has one defect for about 100 O, and a uniform background cancels any charge. Its O are matched to the perfect film's by the least movement, which also names any vacant site, and a distance from the defect is from the nearest of that site and its H. r²SCAN and LAK are meta-GGAs, and HSE06 is a screened hybrid. A shift is a core electron's binding energy, as XPS sees it, less its element's mean in the perfect cell. An initial-state shift has no hole, and is that of the depth of r²SCAN's 1s level, for the metals too. A shift with the hole comes from the cost in total energy of taking an electron from one atom's O 1s, In 3d, Ga 2p or Zn 2p shell and out of the cell, while the valence electrons relax, without spin, and the atoms and the other core electrons are held. That cost less the 1s level's depth is set against its mean over eight O, or two atoms of that metal, drawn at random from the perfect cell, and the difference is added to the initial-state shift. A defect's cell is aligned with the perfect one on the levels of the half of the atoms that lie furthest from the defect. The atoms described are any hydroxyl's O, the nearest metal to any H on metal and, where electrons are trapped, the nearby metal or pair of metals whose spheres gain most s electrons in r²SCAN. Beside an H, those must also match the metals that hold the electrons in our DFT code. If that leaves no O or no metal, the most changed one is added, which is that within 4 Å whose 1s level the defect moves most, up or down. In, Ga and Zn count as bonded to O within 2.65, 2.35 and 2.5 Å, and to H within 2.45, 2.2 and 2.25, and H to O within 1.3.", "film's_making": "The film is modelled by 8 cubic, periodic and stoichiometric cells of 174 atoms, with no surface and no hydrogen of their own. A learned potential cooled each from a melt, at 10 K/ps from 1,900 to 700 K, at no pressure. r²SCAN relaxed the cells to zero pressure, though a cube keeps a shear stress of about 1 GPa, and aged them: it put a vacancy (neutral, and +2) or a proton at each O, or a hydride beside each metal atom, relaxed, undid that and relaxed again, and kept any form that was over 0.04 eV lower with no O–O or metal–metal bond. A wider search can still find lower ones. A sputtered or ALD film isn't made so, and its structure may differ.", "known_errors": "An initial-state shift can have the wrong sign beside a defect: in our first 450 or so defects, r²SCAN's hole added 0.4 to 1.0 eV at a hydroxyl, and took 0.3 to 1.0 eV from a metal with trapped electrons, 0.2 ± 0.1 from a hydride's metal and 0.1 ± 0.2 from an O beside a vacancy. Beside a charged defect that was alone, with no free carriers, the shifts would be roughly 0.2 eV higher for each positive charge and lower for each negative one, which can be 100% of them, and that isn't added. The few drawn atoms leave the zero of the shifts with a hole unsure by about 0.04 eV, or 8% of a shift of 0.5 eV. In five defects' cells, a cutoff of 600 eV or four k-points moved r²SCAN's shifts by at most 0.01 eV, or 2% of their mean size. Between gases, such shifts were within about 5% of those of PySCF with all electrons, though each metal had only two or three gases. No larger cell was tried, and no second code has repeated a film.", "lab_check": "Against hydroxyls' measured O 1s shifts in eight crystalline hydroxides and oxyhydroxides, r²SCAN's were 14% (0.16 eV) off on average, mostly too small, which passes our bar of 25%. LAK's and HSE06's were 12% off. In amorphous InGaZnO₄, ZnGa₂O₄ and ZnAl₂O₄, seven separations of O 1s from a metal's line, less the same in that metal's own oxide, were 92% (0.23 eV) off in r²SCAN, which misses that bar, though the sources themselves scatter by 0.1 to 0.3 eV. The shifts of metal–metal bonds in GaSe and InSe had the right sign and were 33% too small, but are too few for a test. No shift at a vacancy or a hydride was checked.", "series": "XPS shifts: oxygen vacancies in amorphous In–Ga–Zn oxide (In:Ga:Zn = 3:2:1)", "cell": {"name": "cell 2, site 109", "atoms_with_no_defect": "In36 Ga24 Zn12 O102", "side_Å": 13.08, "film's_density_g/cm³": 6.15}, "charge": "+2", "metals_about_the_vacant_site_in_the_perfect_film": "In3Ga", "atoms_within_4_Å_of_the_defect_or_described_below,_by_their_numbers_in_this_cell,_xyz_in_Å": "the vacant site: 0.00 0.00 0.00; O 126: 1.97 -0.14 -0.52; Ga 37: 1.22 1.58 -0.75; In 21: -0.75 -0.72 -2.09; In 13: -1.95 1.09 0.80; O 99: -0.47 2.38 -0.14; O 152: 0.34 1.07 -2.37; O 77: -2.37 0.31 -1.15; O 113: 0.28 -1.92 1.91; In 26: 2.14 -1.42 1.14; O 119: -1.16 -2.50 -0.90; Zn 69: -1.46 -2.25 1.10; O 144: -0.73 1.50 2.44; O 125: 1.92 2.20 1.04; O 158: -2.64 -0.70 1.54; O 135: 0.81 -1.94 -2.76; Zn 64: 0.22 3.07 1.71; In 35: 0.75 -3.49 -1.38", "about_this_form": ["The film doesn't go back once this defect is undone, so its changes include a lasting rearrangement."], "atoms": [{"line": "O 1s of atom 144", "is": "the most changed O within 4 Å", "neighbours_(and_how_many_O_each_metal_has)": "Ga at 1.81 Å (4 O), Zn at 1.98 Å (5 O), In at 2.09 Å (5 O)", "from_the_defect_Å": 2.96, "in_the_perfect_film": "Ga at 1.86 Å (4 O), Zn at 2.10 Å (5 O), In at 2.13 Å (6 O), In at 2.44 Å (5 O)", "moved_from_there_Å": 0.72, "initial-state_shift_in_r²SCAN_eV": -0.62, "of_which_the_change_from_the_perfect_film_eV": -0.78, "shift_with_the_hole_eV": {"r²SCAN": -0.46, "LAK": -0.44, "HSE06": -0.46}}, {"line": "Zn 2p of atom 69", "is": "the most changed metal within 4 Å", "neighbours": "O at 1.94, 1.99, 2.03 and 2.03 Å; nearest metal Ga at 3.02 Å", "from_the_defect_Å": 2.9, "in_the_perfect_film": "O at 1.94, 2.01, 2.02 and 2.20 Å; nearest metal Zn at 2.94 Å", "moved_from_there_Å": 1.48, "initial-state_shift_in_r²SCAN_eV": -0.07, "of_which_the_change_from_the_perfect_film_eV": -0.59, "shift_with_the_hole_eV": {"r²SCAN": -0.03, "LAK": -0.01, "HSE06": -0.01}}], "other_atoms_within_4_Å": {"columns": "the atom (and its neighbours), its distance from the defect in Å, its initial-state shift in r²SCAN, and the change in that from the perfect film, in eV", "rows": ["O 126 (InGaZn, was In2GaZn) 2.04 -0.31 0.07", "Ga 37 (5 O, was 6 O) 2.13 -0.25 0.02", "In 21 (5 O, was 6 O) 2.34 -0.25 0.36", "In 13 (5 O, was 6 O) 2.38 -0.32 -0.23", "O 99 (In2GaZn) 2.43 0.28 0.09", "O 152 (InGa2) 2.62 -0.44 0.16", "O 77 (In2Ga, was In3Ga) 2.65 0.08 -0.23", "O 113 (In2Zn) 2.72 -0.24 0.05", "In 26 (6 O, was 5 O) 2.81 -0.07 -0.27", "O 119 (In3Zn, was In3) 2.90 0.34 0.48", "O 125 (Ga2Zn) 3.10 -0.30 0.08", "O 158 (InGaZn, was InGa2) 3.13 -0.28 -0.67", "O 135 (In2Ga) 3.47 -0.20 0.14", "Zn 64 (5 O) 3.52 -0.38 -0.42", "In 35 (5 O) 3.83 0.18 -0.10"]}, "initial-state_shifts_in_r²SCAN_of_the_cell's_101_O": {"mean_change_from_the_perfect_film_of_the_10_within_4_Å_eV": -0.06, "greatest_eV": {"here": 0.9, "at_the_same_sites_in_the_perfect_film": 0.97}, "number_over_+0.8_eV": {"here": 2, "at_the_same_sites_in_the_perfect_film": 3}}, "rough_addition_to_the_shifts_beside_the_defect_if_it_were_alone,_with_no_background_or_free_carriers,_as_a_point_charge_in_the_film's_calculated_static_permittivity_eV": 0.36, "mean_seconds_for_one_hole_on_16_vCPUs,_with_the_last_two_starting_from_r²SCAN's_orbitals": {"the start in PBEsol": 258, "r²SCAN": 416, "LAK": 464, "HSE06": 2362}, "run_times": ["r²SCAN ground state, with core levels and field gradients, in VASP, 2 runs (173 to 174 atoms): 671 to 799 s each on 16 vCPUs (AMD EPYC, Intel Xeon).", "single points with a core hole in r²SCAN, then LAK, then HSE06, in VASP, 2 runs (173 atoms): 2,402 to 4,600 s each on 16 vCPUs (AMD EPYC, Intel Xeon).", "LAK ground state, with core levels and field gradients, in VASP (173 atoms): 500 s on 16 vCPUs (Intel Xeon).", "HSE06 ground state, with core levels and field gradients, in VASP (173 atoms): 2,411 s on 16 vCPUs (AMD EPYC)."]}